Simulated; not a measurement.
{"formula": "KAg2AsSe3S", "space_group": "Cm", "property": "band gap", "method": {"name": "HSE06, without phonons or spin–orbit coupling, but for the values that name the coupling", "program": "dft", "known_error": "In our tests on 80 compounds of Cu or Ag, HSE06 missed the measured gap by 0.35 eV on average, and was usually too narrow."}, "notes": ["Coordinates of k are in the reciprocal axes of the conventional cell."], "caution": "The crystal's structure or ground state is in some doubt; see the notes after the results.", "values": {"band_gap_eV": 1.27, "gap_type": "indirect", "valence_top_at": "zone-boundary point k = (1, 0, −0.5)", "conduction_bottom_at": "Γ", "least_direct_gap_eV": 1.52, "least_direct_gap_at": "zone-boundary point k = (1, 0, −0.5)", "band_gap_with_spin_orbit_eV": 1.26}, "structure": {"cell": {"a": 8.626, "b": 9.684, "c": 6.566, "beta": 132.13}, "sites": [["K", "2a", 0, 0, 0], ["Ag", "4b", -0.009, 0.2602, 0.422], ["As", "2a", 0.5011, 0, -0.0263], ["Se", "2a", 0.1377, 0, 0.6117], ["Se", "4b", 0.1293, 0.3004, -0.0693], ["S", "2a", 0.5816, 0, 0.3682]], "relaxed_in": "r²SCAN+rVV10", "starting_structure": "a calculated one from the Open Quantum Materials Database"}, "ground_state": {"method": "r²SCAN+rVV10", "program": "dft", "energy_above_hull_meV_per_atom": 20, "band_gap_eV": 0.65, "magnetic_order": "none"}, "notes_on_the_results": {"notes": ["The gap with spin–orbit coupling is HSE06's, less the 0.01 eV that the coupling takes from the gap in r²SCAN on this structure.", "The remaining notes are on the crystal's structure and ground state.", "The crystal's relaxation moved far from the starting structure."]}, "run_times": {"this_property": ["HSE06 single point with band energies (8 atoms, 75 k-points, bands at 6 k-points): 1.8 min on 16 vCPUs (Intel Xeon).", "r²SCAN single point, 2 runs (8 atoms): 10 s (48 k-points) and 25 s (192 k-points) on 4 vCPUs (Intel Xeon).", "r²SCAN single point with band energies (8 atoms, 5×5×5 k-mesh, bands at 180 k-points): 9 s on 16 vCPUs (AMD EPYC).", "r²SCAN single point with band energies, 2 runs (8 atoms, 5×5×5 k-mesh, bands at 22 k-points): 15 to 19 s each on 4 vCPUs (Intel Xeon).", "r²SCAN+SOC single point with band energies (8 atoms, 75 k-points, with a search for the band edges over many further k-points): 44 s on 16 vCPUs (Intel Xeon).", "Together these used 47 vCPU-minutes.", "Of these, the runs added for a study of the band edges with spin–orbit coupling (methods run: r²SCAN, r²SCAN+SOC) used 19 vCPU-minutes.", "A calculation may also rest on runs that weren't added for it."]}}